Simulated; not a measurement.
{"formula": "La3MgAlS7", "space_group": "P6_3", "property": "Seebeck coefficient against doping and temperature", "of": {"carriers": "electrons"}, "method": {"name": "Boltzmann equation at a constant relaxation time, on HSE06's bands with spin–orbit coupling, as our own script fitted them to its levels and r²SCAN's", "program": "The DFT code and BoltzTraP2 26.3.1", "known_error": "In our only tests with gaps over 1 eV in r²SCAN, on three oxides and TiCoSb, whose gaps reach 2.2 eV, it fell short of all 14 measured coefficients, typically by a third. Our checks add no k-points between the lines that a note describes, so a value can occasionally be off by several times what they show, above all where many bands cross near an edge, as in a supercell."}, "notes": ["Each mass is that of one parabolic band with as many electrons and the same conductivity or Seebeck coefficient.", "The values without an axis are for grains of all orientations side by side.", "While one sign of carrier conducts, the coefficient depends on how the relaxation time changes with energy, and not on its length. The second set of values has scattering in proportion to the density of states, which in doped crystals missed measurements by more, nearly always falling short, and sometimes had the wrong sign.", "The highest power factor is sought among the dopings of 10¹⁷ to 10²¹ per cm³ that give the coefficient the carriers' own sign, and leave the Fermi level within 0.5 eV of the gap.", "Doping only moves the Fermi level in the static crystal's bands, which is crude at 10²¹ per cm³. Phonon drag and polarons are left out, and whether the crystal can be so doped or so heated isn't calculated.", "The remaining notes are on the crystal's structure and ground state.", "The gap in r²SCAN is typically 20 to 30% too narrow, by our tests."], "values": {"net_doping_per_cm3": [1e+18, 1e+19, 1e+20, 1e+21], "seebeck_coefficient_microvolt_per_K": {"300 K": [-523, -326, -142, -8], "600 K": [-604, -406, -213, -51], "900 K": [-656, -458, -263, -93]}, "seebeck_coefficient_with_scattering_by_density_of_states_microvolt_per_K": {"300 K": [-477, null, -95, 30], "600 K": [-558, -360, -168, 0], "900 K": [-609, -411, -216, -35]}, "seebeck_coefficient_by_axis_microvolt_per_K": {"a": {"300 K": [-517, -320, -133, 9], "600 K": [-592, -394, -200, -40], "900 K": [-644, -446, -250, -84]}, "c": {"300 K": [-534, -338, -160, -24], "600 K": [-625, -427, -234, -64], "900 K": [-675, -477, -281, -103]}}, "conductivity_over_relaxation_time_1e18_per_ohm_m_s": {"300 K": [0.031, 0.31, 2.8, 14], "600 K": [0.024, 0.23, 2.2, 12], "900 K": [0.017, 0.17, 1.6, 9.8]}, "conductivity_over_relaxation_time_by_axis_1e18_per_ohm_m_s": {"a": {"300 K": [0.032, 0.32, 2.8, 10], "600 K": [0.022, 0.22, 2.0, 9.3], "900 K": [0.015, 0.15, 1.4, 7.8]}, "c": {"300 K": [0.03, 0.29, 2.8, 21], "600 K": [0.026, 0.26, 2.5, 17], "900 K": [0.02, 0.2, 1.9, 14]}}, "fermi_level_above_the_conduction_band_bottom_eV": {"300 K": [-0.1, -0.03, 0.04, 0.23], "600 K": [-0.25, -0.13, 0.0, 0.19], "900 K": [-0.44, -0.26, -0.07, 0.16]}, "conductivity_mass_in_electron_masses": {"300 K": [0.91, 0.91, 0.99, 2.0], "600 K": [1.2, 1.2, 1.3, 2.4], "900 K": [1.7, 1.7, 1.8, 2.9]}, "seebeck_mass_in_electron_masses": {"300 K": [1.3, 1.2, 1.2, null], "600 K": [1.2, 1.2, 1.2, 0.86], "900 K": [1.2, 1.2, 1.2, 1.1]}, "highest_power_factor_over_relaxation_time_1e10_W_per_m_K2_s": {"300 K": 5.8, "600 K": 10, "900 K": 13}, "doping_at_that_power_factor_per_cm3": {"300 K": 8e+19, "600 K": 2e+20, "900 K": 3e+20}, "seebeck_coefficient_at_that_power_factor_microvolt_per_K": {"300 K": -158, "600 K": -176, "900 K": -182}, "gap_of_these_bands_eV": 3.32}, "structure": {"cell": {"a": 10.251, "c": 6.116}, "sites": [["La", "6c", 0.1396, 0.376, 0], ["Mg", "2a", 0, 0, 0.2909], ["Al", "2b", "1/3", "2/3", 0.4201], ["S", "2b", "1/3", "2/3", 0.7834], ["S", "6c", 0.0886, 0.234, 0.5473], ["S", "6c", 0.1031, 0.5833, 0.2743]], "relaxed_in": "r²SCAN", "starting_structure": "a calculated one from the Materials Project"}, "ground_state": {"method": "r²SCAN", "program": "dft", "energy_above_hull_meV_per_atom": 0, "magnetic_order": "none"}, "notes_on_the_results": {"notes": ["The bands are r²SCAN's, corrected by a fit to HSE06's own levels at 46 k-points. Near the edges the fit misses a point that is left out of it by about 16 meV, on average.", "The bands have a gap of 3.32 eV, against a gap of 2.75 eV in r²SCAN with spin–orbit coupling. HSE06 places f bands only roughly, so these results would be unreliable if the narrow f bands of La lay near a band edge, which this calculation doesn't tell.", "Within 0.3 eV of their bottom, the conduction bands have minima at K (2 valleys) and at H (one valley, 0.29 eV higher). Valleys with a barrier of under 15 meV between them count as one. Where two bands cross, the interpolation can make the crossing look like a valley.", "The sums count the calculated bands' states within 1.2 eV of the band edges, with BoltzTraP2's limit on the Fermi function's argument (fd._FD_XMAX) set to 60. For the second set, our script finds the mean squared velocity at each energy in bins of 0.005 meV, on up to eight randomly shifted k-meshes.", "BoltzTraP2 interpolated the bands from 224 k-points that symmetry leaves distinct, and misses further points near the edges by about 1 meV. The crystal's lattice planes lie up to 8.9 Å apart, so each k-point near a band edge was put on a line of 16 across the zone, at right angles to those planes. As a check, the sums were repeated with lines of half as many, with other random shifts. That changes the given tables of Seebeck coefficients and conductivities by 4% or less, with a coefficient's size taken as at least 86 μV/K and at most 500. Any that it changes by over 5%, or doesn't give, is null, as is an axis's coefficient wherever its conductivity is. So is any mass or power factor that rests on one, or itself changes by over 10%, or whose best doping isn't settled. A Seebeck mass is also null where the coefficient is under 10 μV/K in size."]}, "run_times": {"this_property": ["r²SCAN+SOC single point with band energies, 4 runs (24 atoms, 36 k-points): from 25 s (bands at 3 k-points) to 1.7 min (bands at 62 k-points) on 16 vCPUs (AMD EPYC), summing to 3.3 min.", "Gaussian-process model of a hybrid's correction to the bands, 4 runs: 1 to 3 s each on 4 vCPUs (AMD EPYC), summing to 9 s.", "HSE06+SOC single point with band energies, 6 runs (24 atoms, 12 k-points, light settings): from 4.4 min (bands at 6 k-points) to 7.7 min (bands at 9 k-points) on 32 vCPUs (AMD EPYC), summing to 35 min.", "r²SCAN+SOC single point with band energies, 3 runs (24 atoms, 36 k-points): from 4.6 min (bands at 62 k-points) to 4.9 min (bands at 63 k-points) on 16 vCPUs (Intel Xeon), summing to 14 min.", "BoltzTraP2, band interpolation and Boltzmann transport, 2 runs (24 atoms): 55 s (70 bands, 91 irreducible k-points) and 62 s (68 bands, 224 irreducible k-points) on 4 vCPUs (AMD EPYC).", "BoltzTraP2, band interpolation and search for valleys (24 atoms, 68 bands, 42 irreducible k-points): 3 s on 4 vCPUs (AMD EPYC).", "Together these used 23 vCPU-hours."]}}